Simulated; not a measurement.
{"material": "Al0.67Sc0.33N with Hf on 8.33% of the cation sites and C on 8.33% of the anion sites, stress-free", "series": ["Wurtzites with 4 Hf on cation sites and 4 C on anion sites, in a cell of 48 formula units, stress-free: the host changes", "Al0.67Sc0.33N with 4 X on cation sites and 4 C on anion sites, in a cell of 48 formula units, stress-free: the element X changes", "Al0.67Sc0.33N with n Hf on cation sites and n C on anion sites, in a cell of 48 formula units, stress-free: the number n changes"], "method": "Plane-wave PAW DFT in our DFT code, with static nuclei, in a neutral periodic cell of 48 formula units, Al28Sc16Hf4C4N44. Structures were searched with the learned potential PET-MAD, which also proposed the steps, and relaxed on r²SCAN+rVV10's forces at the k-point (¼, ¼, ¼). Values in r²SCAN, PBEsol and LDA are each relaxed again in that functional, on its own lattice, and HSE06's are single points on the r²SCAN+rVV10 structures. Energies, gaps and charges are taken on four k-points that include Γ, after a search for lower electronic states, which also tries spin in the main method, and in the others if the gap is narrow. A gap is between the last filled and the first empty level there, a defect's included. The smooth cutoff is centred at 570 eV, or 510 eV in HSE06. The cell's size and c/a are free, and it keeps its hexagonal shape. The cations are in one fixed quasi-random arrangement. Coordinations are Hoppe's effective ones, with their weighted bond lengths. The dopants' and vacancies' sites aren't searched again in the reversed state, so it can differ in energy. Uniform reversal is a climbing elastic band on which the columns of atoms along c are held in step. The atoms are otherwise free. A barrier is its top over the starting state. That top wasn't tested for a second unstable direction, so a lower way may lie beside it. The polarisation is half the charge that a reversal moves along c, by Berry phases. Those phases, and the images' and the reversed state's energies, are at (¼, ¼, ¼). The steepest slope is the field along c at which the band's own path would run downhill throughout. Nothing is relaxed in a field, so it only estimates the intrinsic coercive field. Real films switch by nuclei and moving walls, at lower fields. The free path holds no atoms, and its barrier depends on the cell's size. It was searched with PET-MAD, on which its way between the saddles rests. The other methods have only the saddle that is highest in the main one.", "known_errors": ["The checks against measurements give mean differences, for r²SCAN+rVV10 unless another method is named. Our marks were set beforehand. A value's is in brackets, and changes between compositions or stresses have to be within 50% of their size, with 80% going the right way.", "The polarisation, against the remanent one of AlScN, AlBN, AlYN, AlGdN, GaScN and ZnMgO films: 7% off on 15 values (mark 10%); the changes are 37% off; 6 of 6 go the right way. This met our marks.", "The steepest slope of a uniform reversal's energy against its polarisation, in stress-free cells, against alloy films' coercive fields: 4.0 times as large on 9 values (mark 50%). This missed our marks. In clamped AlScN it's 6 times. Films switch by nuclei and moving walls.", "That slope's relative changes, against those of coercive fields: the changes are 39% off; 12 of 14 go the right way. This met our marks.", "Barriers have no measured values. Other dopants weren't checked, nor the effects of vacancies.", "VASP's r²SCAN+rVV10 differs by 1% on 6 barriers (of 228 meV per formula unit on average).", "In undoped crystals, on 24 barriers (of 409 meV per formula unit on average), the differences from the RPA are 3% for r²SCAN+rVV10, 4% for r²SCAN, 8% for PBEsol, 4% for LDA and 2% for HSE06.", "The free path is searched twice, the second time harder, and the lower sound one is kept. ", "Our DFT code warns that the Berry phases' mesh is coarse, but 2×2×4 k-points changed 7 polarisations by 0.2% at most.", "Another quasi-random arrangement of the dopants changed 12 uniform barriers by 4% on average, and 19 meV per formula unit at most."], "starting_state": {"r²SCAN+rVV10": {"a_A": 3.339, "c_A": 4.925, "c_over_a": 1.475, "mean_u": 0.4084, "least_and_most_buckling_of_a_column_A": [0.25, 0.59], "volume_per_cation_site_A3": 23.78, "by_element": {"Al": {"coordination": 4.0, "bond_A": 1.923, "bader_charge_e": 2.48}, "Sc": {"coordination": 4.1, "bond_A": 2.1, "bader_charge_e": 1.88}, "Hf": {"coordination": 4.2, "bond_A": 2.079, "bader_charge_e": 2.25}, "N": {"coordination": 3.8, "bond_A": 1.97, "bader_charge_e": -2.23}, "C": {"coordination": 4.1, "bond_A": 2.052, "bader_charge_e": -2.65}}}, "gap_eV": {"r²SCAN+rVV10": 2.46, "HSE06": 3.22}}, "uniform_reversal": {"by the layered hexagonal structure": {"motion": "Each buckled layer flattens, and buckles the other way.", "barrier_meV_per_formula_unit": {"r²SCAN+rVV10": 70.5, "r²SCAN": 79.3, "PBEsol": 40.3, "LDA": 34.4, "HSE06": 69.6}, "polarisation_uC_per_cm2": {"r²SCAN+rVV10": 92.8, "r²SCAN": 94.6, "PBEsol": 87.2, "LDA": 85.3}, "steepest_slope_as_a_field_there_and_back_MV_per_cm": {"r²SCAN+rVV10": [9.9, 8.3], "r²SCAN": [10.7, 9.2], "PBEsol": [6.5, 4.8], "LDA": [6.1, 4.2]}, "reversed_state's_energy_meV_per_formula_unit": {"r²SCAN+rVV10": 15.5, "r²SCAN": 15.6, "PBEsol": 13.5, "LDA": 13.3}, "r²SCAN+rVV10": {"anions'_mean_travel_against_the_cations_A": 0.886, "effective_charge_of_an_anion_over_that_travel_e": -3.11, "images": {"charge_switched_uC_per_cm2": [0.0, 6.5, 14.8, 25.7, 41.1, 63.0, 96.0, 122.1, 142.9, 157.9, 169.1, 178.0, 185.6], "energy_meV_per_formula_unit": [0.0, 3.8, 14.5, 30.5, 49.4, 64.4, 69.5, 67.2, 57.3, 43.2, 29.6, 19.5, 15.5], "largest_force_left_eV_per_A": 0.04}}, "top": {"r²SCAN+rVV10": {"a_A": 3.469, "c_A": 4.381, "c_over_a": 1.263, "mean_u": 0.5019, "least_and_most_buckling_of_a_column_A": [-0.02, 0.01], "volume_per_cation_site_A3": 22.83, "by_element": {"Al": {"coordination": 4.4, "bond_A": 1.986, "bader_charge_e": 2.5}, "Sc": {"coordination": 4.8, "bond_A": 2.126, "bader_charge_e": 1.87}, "Hf": {"coordination": 4.8, "bond_A": 2.112, "bader_charge_e": 2.27}, "N": {"coordination": 4.4, "bond_A": 2.035, "bader_charge_e": -2.24}, "C": {"coordination": 4.8, "bond_A": 2.069, "bader_charge_e": -2.62}}}, "gap_eV": {"r²SCAN+rVV10": 0.94, "HSE06": 1.67}}}}, "lowest_free_path_found": {"search": "PET-MAD relaxed 10 paths, towards 1 reversed state. The one that was kept, by its r²SCAN+rVV10 top, began as the route by the layered hexagonal structure, taken as a moving front. It has 12 high summits in PET-MAD, of which r²SCAN+rVV10 refined 1.", "barrier_meV_per_formula_unit": {"r²SCAN+rVV10": 48.1, "r²SCAN": 49.9, "PBEsol": 35.2, "LDA": 30.8, "HSE06": 45.7}, "r²SCAN+rVV10": {"barrier_eV_per_cell": 2.31, "barrier_over_the_lowest_uniform_one": 0.68, "columns_at_the_top": {"under a fifth of the way": 10, "on their way": 8, "over four fifths of the way": 6}}, "top": {"r²SCAN+rVV10": {"a_A": 3.393, "c_A": 4.728, "c_over_a": 1.394, "mean_u": 0.487, "least_and_most_buckling_of_a_column_A": [-0.45, 0.47], "volume_per_cation_site_A3": 23.56, "by_element": {"Al": {"coordination": 3.9, "bond_A": 1.926, "bader_charge_e": 2.49}, "Sc": {"coordination": 4.3, "bond_A": 2.117, "bader_charge_e": 1.88}, "Hf": {"coordination": 4.4, "bond_A": 2.105, "bader_charge_e": 2.27}, "N": {"coordination": 3.8, "bond_A": 1.978, "bader_charge_e": -2.23}, "C": {"coordination": 4.3, "bond_A": 2.066, "bader_charge_e": -2.65}}}, "gap_eV": {"r²SCAN+rVV10": 1.68, "HSE06": 2.43}}}, "changes": {"from": "AlN with Sc on 33.3% of the cation sites, stress-free", "the barrier to uniform reversal by the layered hexagonal structure, in meV per formula unit": {"r²SCAN+rVV10": -11.3, "r²SCAN": -11.9, "PBEsol": -12.4, "LDA": -11.6, "HSE06": -10.7, "methods_agree_on_the_sign": "yes"}, "the barrier on the lowest free path found, in meV per formula unit": {"r²SCAN+rVV10": -11.9, "r²SCAN": -8.2, "HSE06": -11.2, "methods_agree_on_the_sign": "yes"}, "the polarisation that reverses by the layered hexagonal structure, in μC/cm²": {"r²SCAN+rVV10": -17.7, "r²SCAN": -16.7, "PBEsol": -21.2, "LDA": -23.3, "methods_agree_on_the_sign": "yes"}}, "r²SCAN+rVV10_structure_at_the_top_by_the_layered_hexagonal_structure": {"cell_A": [[10.407, 0.0, 0.0], [0.0, 12.017, 0.0], [0.0, 0.0, 8.762]], "fractional_positions": {"Al": "0.9989 0.0072 0.9740; 0.1608 0.2422 0.9819; 0.9996 0.1566 0.2313; 0.9951 0.0029 0.4783; 0.1596 0.2423 0.4691; 0.9941 0.1589 0.7203; 0.1617 0.9268 0.2293; 0.9941 0.4969 0.4782; 0.9936 0.6726 0.7237; 0.1585 0.9234 0.7244; 0.3308 0.1637 0.2305; 0.5014 0.4114 0.2349; 0.5061 0.2458 0.4718; 0.3349 0.5000 0.9801; 0.5038 0.7526 0.9679; 0.5040 0.9209 0.2294; 0.5085 0.7564 0.4855; 0.5069 0.9162 0.7234; 0.8367 0.2365 0.9833; 0.6679 0.1600 0.2328; 0.6691 0.9984 0.4774; 0.8321 0.2374 0.4692; 0.6709 0.1595 0.7201; 0.8350 0.9273 0.2352; 0.6693 0.5002 0.4711; 0.8297 0.7585 0.4846; 0.6711 0.6732 0.7190; 0.8350 0.9248 0.7170", "Sc": "0.1703 0.4067 0.2250; 0.9970 0.4997 0.9773; 0.1642 0.7586 0.9728; 0.1633 0.7595 0.4835; 0.3316 0.9961 0.9808; 0.5006 0.2480 0.9834; 0.3372 0.9983 0.4737; 0.3312 0.1635 0.7229; 0.5055 0.4125 0.7158; 0.3421 0.6749 0.2259; 0.3368 0.5000 0.4695; 0.3394 0.6716 0.7272; 0.6692 0.0005 0.9762; 0.8315 0.4015 0.2332; 0.8296 0.7648 0.9686; 0.6648 0.6751 0.2375", "Hf": "0.1655 0.4095 0.7273; 0.9940 0.6733 0.2337; 0.8306 0.4066 0.7175; 0.6630 0.5025 0.9830", "N": "0.9978 0.9992 0.2326; 0.1616 0.2319 0.2369; 0.9948 0.1620 0.4755; 0.1585 0.4094 0.4743; 0.9956 0.0015 0.7231; 0.1490 0.2377 0.7176; 0.0005 0.1645 0.9796; 0.9977 0.5021 0.2328; 0.1621 0.7633 0.2287; 0.9859 0.6675 0.4784; 0.1519 0.9276 0.4851; 0.1533 0.7582 0.7271; 0.9933 0.6728 0.9811; 0.1503 0.9268 0.9708; 0.5031 0.2484 0.2357; 0.3349 0.1794 0.4748; 0.5135 0.4107 0.4723; 0.3340 0.9878 0.7251; 0.5154 0.2409 0.7215; 0.3229 0.1711 0.9793; 0.4934 0.4218 0.9808; 0.3475 0.4973 0.2288; 0.5056 0.7659 0.2320; 0.3458 0.6779 0.4782; 0.5169 0.9127 0.4877; 0.3361 0.4995 0.7238; 0.5161 0.7555 0.7244; 0.3460 0.6653 0.9758; 0.5044 0.9059 0.9683; 0.6679 0.9992 0.2360; 0.8351 0.2275 0.2265; 0.6675 0.1606 0.4729; 0.6705 0.0004 0.7200; 0.8330 0.2305 0.7291; 0.6753 0.1690 0.9832; 0.8244 0.3992 0.9773; 0.6569 0.4981 0.2274; 0.8311 0.7695 0.2358; 0.6698 0.6676 0.4839; 0.8337 0.9209 0.4797; 0.6694 0.5132 0.7273; 0.8321 0.7592 0.7186; 0.6596 0.6734 0.9737; 0.8454 0.9308 0.9768", "C": "0.1746 0.4087 0.9765; 0.9962 0.5079 0.7230; 0.3356 0.9980 0.2285; 0.8273 0.4063 0.4751"}}, "run_times": ["one route's r²SCAN+rVV10 relaxations and elastic bands in our DFT code, with starts and steps from PET-MAD (96 atoms): 685 s on 8 vCPUs (AMD EPYC 9755).", "a search for paths with PET-MAD, and its r²SCAN+rVV10 saddles in our DFT code, 2 runs (96 atoms): 2,876 to 7,673 s each on 16 vCPUs (AMD EPYC 9755).", "r²SCAN+rVV10 single points in our DFT code, with a search for lower electronic states and Bader charges (96 atoms): 1,096 s on 8 vCPUs (AMD EPYC 9755).", "the phases, bands and saddle relaxed again in r²SCAN, in our DFT code, with steps from PET-MAD (96 atoms): 701 s on 8 vCPUs (AMD EPYC 9755).", "r²SCAN single points in our DFT code, with a search for lower electronic states (96 atoms): 401 s on 8 vCPUs (AMD EPYC 9755).", "the phases, bands and saddle relaxed again in PBEsol, in our DFT code, with steps from PET-MAD (96 atoms): 522 s on 8 vCPUs (AMD EPYC 9755).", "PBEsol single points in our DFT code, with a search for lower electronic states (96 atoms): 552 s on 8 vCPUs (AMD EPYC 9755).", "the phases, bands and saddle relaxed again in LDA, in our DFT code, with steps from PET-MAD (96 atoms): 600 s on 8 vCPUs (AMD EPYC 9755).", "LDA single points in our DFT code, with a search for lower electronic states (96 atoms): 445 s on 8 vCPUs (AMD EPYC 9755).", "HSE06 single points in our DFT code, with a search for lower electronic states (96 atoms): 97 s on one H100.", "r²SCAN+rVV10 single points in our DFT code, with a search for lower electronic states and Berry phases (96 atoms): 552 s on 8 vCPUs (AMD EPYC 9755).", "r²SCAN single points in our DFT code, with a search for lower electronic states and Berry phases (96 atoms): 582 s on 8 vCPUs (AMD EPYC 9755).", "PBEsol single points in our DFT code, with a search for lower electronic states and Berry phases (96 atoms): 138 s on 8 vCPUs (AMD EPYC 9755).", "LDA single points in our DFT code, with a search for lower electronic states and Berry phases (96 atoms): 126 s on 8 vCPUs (AMD EPYC 9755)."]}